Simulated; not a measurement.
{"material": "TiN(001) on TiSi(110) (FeB structure)", "family": "metal films on silicides and a germanide", "design": {"metal": "TiN(001)", "substrate": "TiSi(110)"}, "interface": "TiN(001) on TiSi(110) (FeB structure)", "metal_structure": "rock salt", "model": "A clean film on a clean face, at 0 K. It is strained to a common cell with at least six of its atoms to a layer, and never to a smaller one or a multiple of that, even where the two lattices match, so it usually meets the face at many different sites. The work of adhesion is the work to part them, or twice the metal's surface energy if that is less. The contact angle follows from it by the Young–Dupré equation.", "method": "r²SCAN+rVV10 with PAW at 450 eV, in the DFT code. The learned potential PET-MAD searched for the face's reconstruction and the film's placing, and DFT relaxed the lowest that it found, with the ceramic's lower half held and the film's outer layers rigid. There is no dipole correction. Each material's crystal and surface energy, and an insulator's band edges, were calculated once beforehand, and aren't among this design's timed runs.", "check_against_measurements": {"summary": "No measurement of wetting was found for these crystals, so the values are unchecked. On insulating oxides and halides, the same method's changes were 0.73 J/m² off, against 0.84 for predicting none.", "properties": {}}, "warnings": ["The film is perfectly ordered, and none of its elements is let gather at a face. Its contact angle is only formal."], "work_of_adhesion_J_per_m2": 1.84, "work_to_part_J_per_m2": 1.84, "work_to_part_before_sides_relax_J_per_m2": 2.53, "work_to_part_by_PET_MAD_J_per_m2": 1.22, "given_back_as_sides_relax_J_per_m2": {"film": 0.35, "ceramic": 0.33}, "contact_angle_degrees": 88, "metal_surface_energy_J_per_m2": 1.78, "ceramic_surface_energy_mean_of_both_faces_J_per_m2": 2.13, "first_layer_above_highest_ceramic_atom_angstrom": 1.95, "first_layer_to_nearest_ceramic_atom": {"N–Ti": {"least_angstrom": 2.01, "mean_angstrom": 3.05, "film_atoms": 12, "film_atoms_near_the_least": 3, "near_means_within_angstrom": 0.35}, "N–Si": {"least_angstrom": 2.04, "mean_angstrom": 3.01, "film_atoms": 12, "film_atoms_near_the_least": 1, "near_means_within_angstrom": 0.35}, "Ti–Ti": {"least_angstrom": 2.64, "mean_angstrom": 3.1, "film_atoms": 12, "film_atoms_near_the_least": 5, "near_means_within_angstrom": 0.35}, "Ti–Si": {"least_angstrom": 2.54, "mean_angstrom": 2.92, "film_atoms": 12, "film_atoms_near_the_least": 7, "near_means_within_angstrom": 0.35}}, "in_the_top_angstrom_of_a_cell_of_the_bare_face": "2 Ti and 2 Si", "area_angstrom2": 111.1, "film_principal_strains": [0.0523, -0.0141], "angle_as_laid_between_film_shortest_in_plane_bond_and_face_shortest_repeat_degrees": 8.5, "k_mesh": [3, 2, 1], "crystals": ["TiSi is indexed in Pnma, with a = 6.490 Å, b = 3.627 Å, c = 4.982 Å, as DFT relaxed it. It started from the Materials Project's entry mp-7092, which PET-MAD relaxed first."], "structure_relaxed_by_PET_MAD": {"cell_angstrom": [[-7.435, 4.982, 0.0], [-7.435, -9.964, 0.0], [0.0, 0.0, 28.02]], "elements": ["Ti", "Ti", "Ti", "Si", "Si", "Si", "Si", "Si", "Si", "Ti", "Ti", "Ti", "Ti", "Ti", "Ti", "Si", "Si", "Si", "Si", "Si", "Si", "Ti", "Ti", "Ti", "Ti", "Ti", "Ti", "Si", "Si", "Si", "Si", "Si", "Si", "Ti", "Ti", "Ti", "Ti", "Ti", "Ti", "Si", "Si", "Si", "Si", "Si", "Si", "Ti", "Ti", "Ti", "Ti", "Ti", "Ti", "Si", "Si", "Si", "Si", "Si", "Si", "Ti", "Ti", "Ti", "Ti", "Ti", "Ti", "Si", "Si", "Si", "Si", "Si", "Si", "Ti", "Ti", "Ti", "Ti", "Ti", "Ti", "Ti", "Ti", "Ti", "Ti", "Ti", "Ti", "Ti", "Ti", "Ti", "N", "N", "N", "N", "N", "N", "N", "N", "N", "N", "N", "N", "Ti", "Ti", "Ti", "Ti", "Ti", "Ti", "Ti", "Ti", "Ti", "Ti", "Ti", "Ti", "N", "N", "N", "N", "N", "N", "N", "N", "N", "N", "N", "N", "Ti", "Ti", "Ti", "Ti", "Ti", "Ti", "Ti", "Ti", "Ti", "Ti", "Ti", "Ti", "N", "N", "N", "N", "N", "N", "N", "N", "N", "N", "N", "N", "Ti", "Ti", "Ti", "Ti", "Ti", "Ti", "Ti", "Ti", "Ti", "Ti", "Ti", "Ti", "N", "N", "N", "N", "N", "N", "N", "N", "N", "N", "N", "N"], "positions_angstrom": [[-11.619, -4.445, 5.5], [-4.183, 0.537, 5.5], [-4.183, -4.445, 5.5], [-10.778, -1.948, 5.557], [-10.778, -6.93, 5.557], [-3.343, -1.948, 5.557], [-14.07, -4.239, 5.789], [-6.635, 0.743, 5.789], [-6.635, -4.239, 5.789], [-5.826, -6.839, 6.436], [-5.826, 3.125, 6.436], [-5.826, -1.857, 6.436], [-8.749, -3.104, 6.877], [-8.749, -8.086, 6.877], [-8.749, 1.878, 6.877], [-8.023, -0.672, 7.066], [-8.023, -5.654, 7.066], [-0.588, -0.672, 7.066], [-11.188, -3.157, 7.554], [-3.753, 1.825, 7.554], [-3.753, -3.157, 7.554], [-10.446, -0.61, 7.901], [-10.446, -5.592, 7.901], [-3.01, -0.61, 7.901], [-13.323, -4.337, 8.375], [-5.887, 0.645, 8.375], [-5.887, -4.337, 8.375], [-5.128, -6.729, 8.849], [-5.128, 3.234, 8.849], [-5.128, -1.748, 8.849], [-8.335, -4.26, 9.093], [-8.335, -9.242, 9.093], [-8.335, 0.722, 9.093], [-7.588, -1.851, 9.51], [-7.588, -6.833, 9.51], [-7.588, 3.131, 9.51], [-10.428, -3.1, 10.013], [-3.027, 1.851, 10.054], [-2.992, -3.098, 10.008], [-9.718, -0.648, 10.382], [-9.732, -5.67, 10.37], [-2.288, -0.679, 10.437], [-12.888, -3.249, 10.647], [-5.514, 1.772, 10.682], [-5.398, -3.221, 10.736], [-4.696, -5.625, 11.112], [-12.154, -5.627, 11.157], [-4.743, -0.619, 11.12], [-7.561, -4.392, 11.468], [-7.614, -9.331, 11.567], [-7.63, 0.641, 11.593], [-6.809, -6.799, 11.912], [-6.88, 3.184, 12.029], [-6.823, -1.835, 11.972], [-9.95, -4.265, 12.352], [-2.609, 0.709, 12.494], [-10.062, 0.758, 12.432], [-9.277, -1.815, 12.53], [-9.246, -6.821, 12.552], [-1.888, -1.816, 12.697], [-12.172, -3.15, 13.086], [-4.856, 1.875, 13.114], [-4.814, -3.209, 13.702], [-11.399, -0.756, 13.599], [-11.232, -5.718, 13.678], [-4.154, -0.715, 13.613], [-7.379, -8.098, 13.835], [-7.44, 2.158, 14.278], [-7.547, -3.319, 13.732], [-6.487, -5.671, 14.108], [-13.628, -5.382, 14.119], [-6.707, -0.792, 14.203], [-12.936, -7.146, 16.254], [-11.162, -4.57, 16.198], [-9.382, -2.118, 16.175], [-15.038, -9.542, 16.389], [-10.545, -8.744, 16.307], [-8.829, -6.298, 16.208], [-6.796, -3.627, 16.152], [-12.261, -11.168, 16.238], [-15.632, -5.43, 16.274], [-13.63, -2.948, 16.144], [-11.716, -0.391, 16.182], [-17.388, -7.912, 16.24], [-13.393, -5.062, 16.146], [-11.482, -2.535, 16.202], [-9.628, -0.006, 16.248], [-15.242, -7.544, 16.23], [-10.871, -6.698, 16.291], [-9.083, -4.185, 16.226], [-7.101, -1.551, 16.179], [-12.691, -9.138, 16.256], [-8.469, -8.359, 16.251], [-6.517, -5.784, 16.119], [-4.632, -3.286, 16.039], [-10.21, -10.798, 16.239], [-15.211, -7.491, 18.331], [-13.36, -4.993, 18.253], [-11.514, -2.511, 18.29], [-9.686, -0.036, 18.329], [-12.732, -9.153, 18.332], [-10.857, -6.644, 18.342], [-9.005, -4.165, 18.282], [-7.143, -1.684, 18.265], [-10.242, -10.825, 18.342], [-8.368, -8.316, 18.317], [-6.52, -5.813, 18.22], [-4.694, -3.336, 18.26], [-13.04, -7.073, 18.304], [-11.192, -4.584, 18.281], [-9.324, -2.099, 18.254], [-14.91, -9.574, 18.364], [-10.557, -8.739, 18.316], [-8.69, -6.241, 18.262], [-6.844, -3.746, 18.263], [-12.41, -11.227, 18.307], [-15.509, -5.42, 18.294], [-13.662, -2.918, 18.256], [-11.814, -0.43, 18.274], [-17.39, -7.913, 18.286], [-13.039, -7.075, 20.407], [-11.18, -4.584, 20.407], [-9.322, -2.093, 20.407], [-14.898, -9.566, 20.407], [-10.561, -8.735, 20.407], [-8.702, -6.244, 20.407], [-6.843, -3.754, 20.407], [-12.42, -11.226, 20.407], [-15.518, -5.414, 20.407], [-13.659, -2.923, 20.407], [-11.8, -0.432, 20.407], [-17.377, -7.905, 20.407], [-13.349, -4.999, 20.408], [-11.49, -2.508, 20.408], [-9.632, -0.017, 20.408], [-15.208, -7.49, 20.408], [-10.871, -6.66, 20.408], [-9.012, -4.169, 20.408], [-7.153, -1.678, 20.408], [-12.73, -9.15, 20.408], [-8.392, -8.32, 20.408], [-6.533, -5.829, 20.408], [-4.675, -3.338, 20.408], [-10.251, -10.811, 20.408], [-15.208, -7.49, 22.52], [-13.349, -4.999, 22.52], [-11.49, -2.508, 22.52], [-9.632, -0.017, 22.52], [-12.73, -9.15, 22.52], [-10.871, -6.66, 22.52], [-9.012, -4.169, 22.52], [-7.153, -1.678, 22.52], [-10.251, -10.811, 22.52], [-8.392, -8.32, 22.52], [-6.533, -5.829, 22.52], [-4.675, -3.338, 22.52], [-13.039, -7.075, 22.52], [-11.18, -4.584, 22.52], [-9.322, -2.093, 22.52], [-14.898, -9.566, 22.52], [-10.561, -8.735, 22.52], [-8.702, -6.244, 22.52], [-6.843, -3.754, 22.52], [-12.42, -11.226, 22.52], [-15.518, -5.414, 22.52], [-13.659, -2.923, 22.52], [-11.8, -0.432, 22.52], [-17.377, -7.905, 22.52]]}, "structure_relaxed_by_DFT": {"cell_angstrom": [[-7.435, 4.982, 0.0], [-7.435, -9.964, 0.0], [0.0, 0.0, 28.02]], "elements": ["Ti", "Ti", "Ti", "Si", "Si", "Si", "Si", "Si", "Si", "Ti", "Ti", "Ti", "Ti", "Ti", "Ti", "Si", "Si", "Si", "Si", "Si", "Si", "Ti", "Ti", "Ti", "Ti", "Ti", "Ti", "Si", "Si", "Si", "Si", "Si", "Si", "Ti", "Ti", "Ti", "Ti", "Ti", "Ti", "Si", "Si", "Si", "Si", "Si", "Si", "Ti", "Ti", "Ti", "Ti", "Ti", "Ti", "Si", "Si", "Si", "Si", "Si", "Si", "Ti", "Ti", "Ti", "Ti", "Ti", "Ti", "Si", "Si", "Si", "Si", "Si", "Si", "Ti", "Ti", "Ti", "Ti", "Ti", "Ti", "Ti", "Ti", "Ti", "Ti", "Ti", "Ti", "Ti", "Ti", "Ti", "N", "N", "N", "N", "N", "N", "N", "N", "N", "N", "N", "N", "Ti", "Ti", "Ti", "Ti", "Ti", "Ti", "Ti", "Ti", "Ti", "Ti", "Ti", "Ti", "N", "N", "N", "N", "N", "N", "N", "N", "N", "N", "N", "N", "Ti", "Ti", "Ti", "Ti", "Ti", "Ti", "Ti", "Ti", "Ti", "Ti", "Ti", "Ti", "N", "N", "N", "N", "N", "N", "N", "N", "N", "N", "N", "N", "Ti", "Ti", "Ti", "Ti", "Ti", "Ti", "Ti", "Ti", "Ti", "Ti", "Ti", "Ti", "N", "N", "N", "N", "N", "N", "N", "N", "N", "N", "N", "N"], "positions_angstrom": [[-11.619, -4.445, 5.5], [-4.183, 0.537, 5.5], [-4.183, -4.445, 5.5], [-10.778, -1.948, 5.557], [-10.778, -6.93, 5.557], [-3.343, -1.948, 5.557], [-14.07, -4.239, 5.789], [-6.635, 0.743, 5.789], [-6.635, -4.239, 5.789], [-5.826, -6.839, 6.436], [-5.826, 3.125, 6.436], [-5.826, -1.857, 6.436], [-8.749, -3.104, 6.877], [-8.749, -8.086, 6.877], [-8.749, 1.878, 6.877], [-8.023, -0.672, 7.066], [-8.023, -5.654, 7.066], [-0.588, -0.672, 7.066], [-11.188, -3.157, 7.554], [-3.753, 1.825, 7.554], [-3.753, -3.157, 7.554], [-10.446, -0.61, 7.901], [-10.446, -5.592, 7.901], [-3.01, -0.61, 7.901], [-13.323, -4.337, 8.375], [-5.887, 0.645, 8.375], [-5.887, -4.337, 8.375], [-5.128, -6.729, 8.849], [-5.128, 3.234, 8.849], [-5.128, -1.748, 8.849], [-8.335, -4.26, 9.093], [-8.335, -9.242, 9.093], [-8.335, 0.722, 9.093], [-7.588, -1.851, 9.51], [-7.588, -6.833, 9.51], [-7.588, 3.131, 9.51], [-10.436, -3.1, 10.008], [-3.029, 1.856, 10.026], [-3.008, -3.104, 10.021], [-9.711, -0.646, 10.402], [-9.728, -5.665, 10.377], [-2.287, -0.681, 10.433], [-12.904, -3.248, 10.651], [-5.514, 1.77, 10.684], [-5.423, -3.213, 10.738], [-4.71, -5.622, 11.099], [-12.163, -5.628, 11.15], [-4.751, -0.623, 11.105], [-7.578, -4.396, 11.485], [-7.629, -9.327, 11.583], [-7.628, 0.651, 11.623], [-6.819, -6.801, 11.915], [-6.879, 3.185, 12.018], [-6.838, -1.84, 11.976], [-9.978, -4.274, 12.375], [-2.623, 0.709, 12.494], [-10.03, 0.749, 12.498], [-9.298, -1.837, 12.545], [-9.261, -6.838, 12.543], [-1.882, -1.81, 12.693], [-12.196, -3.158, 13.111], [-4.867, 1.86, 13.136], [-4.836, -3.182, 13.653], [-11.4, -0.777, 13.594], [-11.23, -5.776, 13.701], [-4.136, -0.714, 13.613], [-7.402, -8.085, 13.836], [-7.416, 2.133, 14.222], [-7.595, -3.316, 13.755], [-6.487, -5.664, 14.099], [-13.647, -5.385, 14.092], [-6.686, -0.801, 14.212], [-12.892, -7.125, 16.205], [-11.154, -4.569, 16.139], [-9.411, -2.132, 16.081], [-15.118, -9.546, 16.33], [-10.529, -8.742, 16.233], [-8.837, -6.292, 16.139], [-6.756, -3.628, 16.129], [-12.255, -11.155, 16.203], [-15.628, -5.438, 16.219], [-13.611, -2.956, 16.12], [-11.714, -0.402, 16.142], [-17.425, -7.889, 16.144], [-13.402, -5.066, 16.128], [-11.484, -2.545, 16.163], [-9.642, 0.007, 16.195], [-15.23, -7.542, 16.202], [-10.865, -6.702, 16.244], [-9.092, -4.181, 16.198], [-7.09, -1.538, 16.146], [-12.681, -9.123, 16.226], [-8.457, -8.354, 16.219], [-6.516, -5.782, 16.102], [-4.65, -3.284, 16.024], [-10.204, -10.792, 16.208], [-15.193, -7.477, 18.29], [-13.371, -5.007, 18.175], [-11.542, -2.521, 18.246], [-9.69, -0.036, 18.277], [-12.735, -9.153, 18.276], [-10.88, -6.643, 18.285], [-8.954, -4.158, 18.225], [-7.128, -1.668, 18.194], [-10.259, -10.829, 18.293], [-8.321, -8.306, 18.261], [-6.527, -5.816, 18.15], [-4.699, -3.333, 18.215], [-13.03, -7.074, 18.254], [-11.185, -4.585, 18.228], [-9.329, -2.098, 18.187], [-14.919, -9.569, 18.303], [-10.547, -8.734, 18.248], [-8.7, -6.24, 18.206], [-6.836, -3.742, 18.228], [-12.414, -11.221, 18.26], [-15.517, -5.414, 18.242], [-13.656, -2.921, 18.221], [-11.813, -0.43, 18.227], [-17.392, -7.909, 18.216], [-13.041, -7.074, 20.357], [-11.182, -4.583, 20.357], [-9.323, -2.092, 20.357], [-14.9, -9.565, 20.357], [-10.562, -8.734, 20.357], [-8.704, -6.243, 20.357], [-6.845, -3.752, 20.357], [-12.421, -11.225, 20.357], [-15.519, -5.413, 20.357], [-13.66, -2.922, 20.357], [-11.802, -0.431, 20.357], [-17.378, -7.904, 20.357], [-13.35, -4.998, 20.357], [-11.492, -2.507, 20.357], [-9.633, -0.016, 20.357], [-15.209, -7.489, 20.357], [-10.872, -6.658, 20.357], [-9.013, -4.168, 20.357], [-7.154, -1.677, 20.357], [-12.731, -9.149, 20.357], [-8.394, -8.319, 20.357], [-6.535, -5.828, 20.357], [-4.676, -3.337, 20.357], [-10.252, -10.81, 20.357], [-15.209, -7.489, 22.469], [-13.35, -4.998, 22.469], [-11.492, -2.507, 22.469], [-9.633, -0.016, 22.469], [-12.731, -9.149, 22.469], [-10.872, -6.658, 22.469], [-9.013, -4.168, 22.469], [-7.154, -1.677, 22.469], [-10.252, -10.81, 22.469], [-8.394, -8.319, 22.469], [-6.535, -5.828, 22.469], [-4.676, -3.337, 22.469], [-13.041, -7.074, 22.469], [-11.182, -4.583, 22.469], [-9.323, -2.092, 22.469], [-14.9, -9.565, 22.469], [-10.562, -8.734, 22.469], [-8.704, -6.243, 22.469], [-6.845, -3.752, 22.469], [-12.421, -11.225, 22.469], [-15.519, -5.413, 22.469], [-13.66, -2.922, 22.469], [-11.802, -0.431, 22.469], [-17.378, -7.904, 22.469]]}, "notes_on_the_results": {"warnings": ["The ceramic's top, from which the height is taken, is at its highest Si, and 0.23 Å above the bare face's. Of the atoms in its outer 1 Å, 1 of 6 Si has risen by 0.29 Å, 3 of 6 Ti have risen by 0.10 to 0.59 Å and 2 of 6 Si have sunk by 0.11 to 0.18 Å. The rest have kept their heights within 0.1 Å."]}, "run_times": ["search of a film's placings with PET-MAD (168 atoms): 84 s on 16 vCPUs (Intel Xeon).", "r²SCAN+rVV10 relaxation of a slab, 5 runs (72 to 168 atoms): 61 to 393 s each on 16 vCPUs (AMD EPYC, Intel Xeon)."]}